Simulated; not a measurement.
{"formula": "Ba3TiTa2O9", "space_group": "P-1", "property": "phonon spectrum", "method": {"name": "harmonic phonons by finite displacements in r²SCAN+U", "program": "Our DFT code for the forces and phonopy 4.13 for the interpolation, with our own scripts for the force constants and sums", "known_error": "In our tests of r²SCAN, 11 of 136 crystals with a measured structure had an imaginary mode, and in 7 crystals whose lowest mode was at 20i to 73i cm⁻¹, VASP's lay within 9 cm⁻¹ of it."}, "notes": ["The force constants are from frozen waves at 8 distinct wavevectors, on a superlattice that is at least 11 Å across.", "The electrons are smeared by 0.15 eV, which weakens any anomaly that comes from the Fermi surface.", "The zone's boundary is listed only where a wave doubles the cell.", "r²SCAN can invent an imaginary mode in a magnetic metal: in our test it gave a stable ferromagnet (hcp Co) a large one, in two programs.", "The k-points can move a metal's low modes far: in our tests a denser mesh raised one by half in one metal, and made a large imaginary one real in another.", "The spectrum is that of this magnetic state, and weak moments that the real metal lacks could hide an instability.", "The dispersion's lines are in the reciprocal axes of the conventional cell, and run from Γ up to the wave that doubles the primitive cell. A point with * is interpolated, which is least sure for the lowest branches, and can make a real mode imaginary.", "A negative frequency is an imaginary one.", "Wavevectors q are in the reciprocal axes of the conventional cell.", "The values leave out spin–orbit coupling.", "The remaining notes are on the crystal's structure and ground state.", "r²SCAN+U can choose the wrong magnetic order, or give one to a crystal that really has none.", "A U can give moments to a compound with one d electron that really has none, as it does the metal SrVO₃, and VO₂, whose ions really pair.", "With a U, an order of the d orbitals can distort a crystal far more than it really does."], "caution": "Some of these results are doubtful; see the notes after them.", "values": {"has_imaginary_modes": true, "most_imaginary_frequency_cm-1": -104, "most_imaginary_at": "q = (0, 1/2, 0)", "highest_frequency_cm-1": 758, "optical_frequencies_at_gamma_cm-1": [98, 100, 101, 102, 109, 109, 128, 129, 132, 160, 162, 174, 179, 180, 192, 208, 247, 255, 262, 267, 267, 276, 279, 299, 302, 310, 321, 357, 374, 406, 408, 411, 429, 498, 518, 522, 547, 571, 601, 610, 630, 755], "frequencies_at_zone_boundary_cm-1": {"q = (0, 1/2, 0)": [-104, 83, 86, 92, 94, 97, 98, 99, 118, 133, 139, 143, 158, 160, 162, 178, 188, 212, 230, 242, 245, 252, 267, 280, 299, 301, 306, 341, 355, 360, 367, 374, 380, 408, 430, 431, 469, 506, 518, 593, 596, 605, 700, 722, 734], "q = (1/2, 1/2, 0)": [-67, 82, 86, 93, 93, 97, 97, 100, 119, 125, 139, 148, 151, 160, 161, 179, 188, 215, 225, 240, 240, 249, 270, 290, 305, 307, 315, 338, 355, 360, 361, 372, 379, 411, 432, 435, 452, 510, 517, 577, 596, 603, 702, 716, 736], "q = (0, 0, 1/2)": [50, 61, 76, 78, 93, 113, 114, 117, 117, 125, 133, 139, 139, 142, 142, 153, 155, 168, 212, 225, 239, 267, 272, 279, 286, 290, 297, 302, 321, 353, 358, 392, 406, 411, 413, 415, 480, 496, 547, 572, 590, 592, 600, 665, 756], "q = (1/2, 1/2, 1/2)": [55, 92, 92, 93, 94, 96, 98, 103, 122, 126, 129, 148, 164, 167, 183, 184, 212, 217, 220, 252, 255, 260, 282, 302, 306, 312, 313, 324, 328, 343, 370, 377, 387, 421, 444, 448, 477, 508, 525, 600, 601, 609, 680, 724, 726], "q = (0, 1/2, 1/2)": [58, 90, 91, 94, 97, 98, 98, 101, 123, 125, 127, 146, 163, 168, 181, 182, 211, 219, 223, 254, 255, 258, 288, 294, 301, 310, 314, 321, 330, 342, 371, 382, 386, 420, 440, 449, 482, 509, 528, 593, 603, 612, 680, 725, 728], "q = (1/2, 0, 1/2)": [69, 87, 92, 94, 94, 97, 98, 103, 123, 128, 131, 148, 161, 164, 178, 185, 215, 216, 217, 255, 255, 258, 266, 281, 304, 309, 310, 323, 325, 345, 361, 380, 386, 415, 443, 450, 466, 492, 513, 531, 583, 599, 610, 686, 732], "q = (1/2, 0, 0)": [75, 78, 85, 87, 94, 94, 97, 100, 118, 132, 143, 145, 151, 158, 160, 180, 202, 217, 233, 237, 245, 247, 253, 272, 290, 307, 310, 334, 350, 355, 365, 372, 381, 421, 433, 435, 453, 469, 503, 532, 586, 592, 610, 692, 733]}, "dispersion_cm-1": {"(ζ, 0, 0)": {"ζ = 0": [0, 0, 0, 98, 100, 101, 102, 109, 109, 128, 129, 131, 160, 162, 174, 179, 180, 192, 208, 247, 255, 262, 267, 267, 276, 279, 299, 302, 310, 321, 357, 374, 406, 408, 411, 429, 498, 518, 522, 547, 571, 601, 610, 630, 755], "ζ = 1/4*": [41, 50, 74, 89, 97, 99, 102, 106, 106, 127, 130, 136, 154, 166, 170, 186, 200, 207, 218, 239, 243, 261, 267, 284, 293, 298, 301, 309, 311, 353, 366, 371, 384, 397, 433, 437, 473, 484, 521, 527, 585, 597, 599, 670, 748], "ζ = 1/2": [75, 78, 85, 87, 94, 94, 97, 100, 118, 132, 143, 145, 151, 158, 160, 180, 202, 217, 233, 237, 245, 247, 253, 272, 290, 307, 310, 334, 350, 355, 365, 372, 381, 421, 433, 435, 453, 469, 503, 532, 586, 592, 610, 692, 733]}, "(0, ζ, 0)": {"ζ = 0": [0, 0, 0, 98, 100, 101, 102, 109, 109, 128, 129, 131, 160, 162, 174, 179, 180, 192, 208, 247, 255, 262, 267, 267, 276, 279, 299, 302, 310, 321, 357, 374, 406, 408, 411, 429, 498, 518, 522, 547, 571, 601, 610, 630, 755], "ζ = 1/4*": [-32, 56, 84, 86, 96, 99, 100, 104, 109, 128, 135, 140, 158, 162, 170, 191, 196, 203, 216, 231, 247, 268, 278, 282, 284, 294, 308, 309, 317, 344, 369, 373, 387, 397, 422, 438, 472, 513, 517, 555, 579, 610, 664, 685, 745], "ζ = 1/2": [-104, 83, 86, 92, 94, 97, 98, 99, 118, 133, 139, 143, 158, 160, 162, 178, 188, 212, 230, 242, 245, 252, 267, 280, 299, 301, 306, 341, 355, 360, 367, 374, 380, 408, 430, 431, 469, 506, 518, 593, 596, 605, 700, 722, 734]}, "(0, 0, ζ)": {"ζ = 0": [0, 0, 0, 98, 100, 101, 102, 109, 109, 128, 129, 131, 160, 162, 174, 179, 180, 192, 208, 247, 255, 262, 267, 267, 276, 279, 299, 302, 310, 321, 357, 374, 406, 408, 411, 429, 498, 518, 522, 547, 571, 601, 610, 630, 755], "ζ = 1/4*": [29, 36, 65, 89, 91, 99, 110, 112, 114, 132, 132, 134, 147, 153, 154, 164, 166, 190, 220, 233, 239, 270, 272, 275, 281, 283, 298, 301, 317, 347, 357, 365, 405, 406, 411, 431, 495, 497, 539, 553, 581, 600, 605, 649, 757], "ζ = 1/2": [50, 61, 76, 78, 93, 113, 114, 117, 117, 125, 133, 139, 139, 142, 142, 153, 155, 168, 212, 225, 239, 267, 272, 279, 286, 290, 297, 302, 321, 353, 358, 392, 406, 411, 413, 415, 480, 496, 547, 572, 590, 592, 600, 665, 756]}}, "density_of_states": {"bin_width_cm-1": 40, "percent_of_modes": [1, 4, 16, 9, 9, 6, 8, 10, 7, 6, 5, 3, 4, 2, 4, 2, 2, 2, 2], "percent_imaginary": 0.3}, "mean_frequency_cm-1": null, "zero_point_energy_meV_per_atom": null, "vibrational_entropy_J_per_K_mol_atoms": null, "isochoric_heat_capacity_J_per_K_mol_atoms": null}, "structure": {"cell": {"a": 5.787, "b": 5.792, "c": 7.114, "alpha": 90.23, "beta": 90.3, "gamma": 119.65}, "sites": [["Ba", "1a", 0, 0, 0], ["Ba", "2i", 0.3349, 0.671, 0.3369], ["Ti", "1b", 0, 0, 0.5], ["Ta", "2i", 0.3327, 0.6654, 0.8265], ["O", "1c", 0, 0.5, 0], ["O", "1d", 0.5, 0, 0], ["O", "1e", 0.5, 0.5, 0], ["O", "2i", 0.1701, 0.3418, 0.6755], ["O", "2i", 0.17, 0.8271, 0.6744], ["O", "2i", 0.3465, 0.174, 0.3243]], "relaxed_in": "r²SCAN+U (U = 1.4 eV on Ti)", "starting_structure": "a calculated one from the Open Quantum Materials Database"}, "ground_state": {"method": "r²SCAN+U", "program": "our DFT code", "energy_above_hull_meV_per_atom": 3, "magnetic_order": "antiferromagnetic"}, "notes_on_the_results": {"notes": ["The imaginary modes weren't calculated again with more k-points, although too few can make one where the bands are steep.", "There are imaginary modes at 2 of the 8 wavevectors that were calculated. The lowest calculated mode is 104i cm⁻¹ at q = (0, 1/2, 0). It has 54% of its kinetic energy on Ba and 44% on O. O moves furthest. So the crystal, as calculated, would distort at 0 K, unless zero-point motion prevents it. Heat can make such a structure stable, which harmonic phonons can't show.", "The sums over the modes don't count as values, since they need every mode to be real. With every imaginary mode, which is 0.3% of all, taken as a real one of the same size, the sums over the zone give a mean frequency of 299 cm⁻¹, a zero-point energy of 55.7 meV per atom, and at 298 K an entropy of 23.6 and a heat capacity of 20.4 J/(K·mol of atoms).", "It's calculated as a metal, without LO–TO splitting, so if the real crystal has a gap, the top of each band of modes may be too low.", "The forces are those of its calculated antiferromagnetic order at 0 K.", "Its d or f orbitals are ordered, and how its modes split depends on which of their states the search found.", "The remaining notes are on the crystal's structure and ground state.", "The crystal's structure is within 0.1 Å of space group P-3m1.", "The crystal's relaxation began in space group P-3m1 with 15 atoms in the primitive cell, and didn't keep that symmetry.", "Against the structure on which the magnetic orders were first compared, the lowest one's relaxation strains the crystal by up to 1.0% and shifts atoms by up to 0.06 Å.", "The crystal comes out as a metal with its U, which suits insulators: a U favours moments, and an order of charges or orbitals that would open a gap can be missed."]}, "run_times": {"this_property": ["Our DFT code, r²SCAN+U single point, 232 runs (spin-polarised): from 49 s (30 atoms, 128 k-points) to 6.6 min (60 atoms, 64 k-points) on 16 vCPUs, summing to 12 h.", "phonopy, phonon spectrum and thermal properties from given force constants (15 atoms): 3 s on 4 vCPUs (AMD EPYC).", "phonopy, phonon density of states from given force constants (15 atoms): 2 s on 4 vCPUs (AMD EPYC).", "phonopy, phonon dispersion from given force constants (15 atoms): 2 s on 4 vCPUs (AMD EPYC).", "Together these used 198 vCPU-hours."]}}